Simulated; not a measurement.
{"material": "amorphous Ge₄₄Te₅₆", "nominal_atomic_percent": {"Ge": 44.0, "Te": 56.0}, "how_its_cells_were_made": "A learned potential (a NEP) cooled 6 melts of about 100 atoms (starting temperature 1200 K) at 0.7 to 2.1 K/ps, under 0.3 GPa, and another, PET-MAD, annealed them. VASP, in r²SCAN+rVV10 without spin, then relaxed each glass's atoms and volume at 0 K. The melts were cooled under a load, which was chosen to bring six trial glasses near their measured densities. So fast a quench leaves more disorder than a real glass has, and the composition may really crystallise or unmix.", "cell": "Number 6 of 6. One cell's values scatter about the glass's.", "atoms_in_the_cell": {"Ge": 44, "Te": 56}, "structure": {"method": "A learned potential's quench, last relaxed in r²SCAN+rVV10 by our DFT code.", "cubic_cell_side_angstrom": 14.432, "positions_angstrom": {"Ge": [[13.7, 7.27, 6.12], [11.89, 3.87, 6.39], [5.85, 10.34, 10.05], [13.43, 12.35, 10.35], [6.42, 7.18, 4.76], [12.04, 12.64, 12.9], [8.74, 8.16, 10.81], [8.36, 11.9, 12.67], [5.44, 14.33, 10.4], [10.56, 6.41, 10.87], [0.0, 0.95, 2.74], [12.89, 6.05, 13.28], [8.49, 3.77, 0.21], [2.83, 12.74, 9.42], [5.42, 7.07, 12.39], [1.87, 9.72, 11.37], [10.15, 8.06, 6.32], [0.53, 12.9, 3.04], [3.57, 5.12, 6.25], [1.09, 9.73, 0.99], [6.91, 3.25, 6.28], [9.8, 9.72, 3.59], [1.61, 13.12, 13.01], [11.32, 12.16, 0.94], [10.37, 1.73, 6.56], [1.22, 4.19, 6.83], [9.92, 11.47, 8.32], [5.35, 6.05, 2.75], [11.33, 1.45, 10.02], [11.38, 9.15, 13.99], [6.17, 12.86, 6.49], [7.28, 13.76, 2.34], [2.06, 6.21, 0.49], [9.63, 4.84, 4.02], [0.74, 3.05, 12.87], [4.24, 3.54, 11.78], [11.12, 11.66, 4.7], [3.04, 0.47, 7.66], [5.8, 0.87, 13.81], [3.21, 2.59, 1.34], [6.06, 6.83, 8.62], [3.68, 10.68, 3.75], [14.26, 5.57, 9.92], [11.69, 1.88, 13.85]], "Te": [[3.37, 8.69, 14.22], [7.43, 5.71, 10.95], [1.2, 6.88, 8.04], [7.62, 12.72, 10.19], [12.5, 3.5, 11.87], [13.04, 10.99, 2.61], [8.82, 12.87, 6.2], [11.79, 13.54, 8.5], [2.63, 2.54, 9.39], [6.77, 2.0, 11.62], [13.07, 7.72, 11.17], [0.75, 3.74, 1.09], [4.96, 3.76, 4.39], [9.28, 2.72, 8.81], [0.92, 10.78, 9.0], [10.27, 6.66, 13.59], [10.01, 0.26, 12.58], [10.24, 14.11, 2.32], [14.42, 0.34, 6.57], [13.89, 4.76, 4.77], [12.28, 0.29, 4.25], [10.66, 10.52, 11.68], [3.79, 11.64, 11.83], [10.93, 3.39, 1.37], [4.14, 7.97, 10.19], [5.99, 12.8, 0.12], [11.99, 10.17, 6.83], [13.46, 2.71, 8.27], [5.25, 9.16, 1.94], [1.24, 12.16, 5.41], [14.41, 10.86, 13.13], [4.63, 4.66, 0.16], [11.11, 7.45, 3.76], [2.6, 12.03, 1.59], [8.0, 5.79, 1.99], [2.39, 6.38, 3.26], [9.32, 10.32, 1.06], [4.5, 11.15, 7.63], [13.96, 7.26, 0.98], [4.81, 4.32, 8.5], [5.79, 0.74, 7.74], [13.7, 0.32, 0.18], [1.47, 8.85, 4.15], [7.28, 9.65, 4.46], [5.16, 13.34, 4.11], [4.42, 7.67, 6.34], [1.77, 5.39, 11.9], [8.63, 2.13, 4.5], [8.17, 5.79, 6.17], [3.2, 1.37, 13.25], [7.88, 9.04, 8.45], [0.61, 0.01, 10.8], [7.14, 9.29, 12.65], [11.62, 6.24, 7.75], [2.14, 1.72, 5.36], [6.71, 1.98, 1.59]]}}, "density": {"method": "The volume that VASP's r²SCAN+rVV10 gave after the learned potential's quench.", "known_error": "It was about 4% under the measured density in 32 chalcogenide glasses and films.", "g_per_cm3": 5.71}, "thermal_conductivity": {"method": "Calculated by the harmonic theory of Allen and Feldman, in r²SCAN+rVV10 without spin, by our plane-wave PAW DFT code. That relaxed the cell's atoms again at its volume, to 0.003 eV/Å, and found its force constants by perturbation theory, at 300 eV and Γ. They were interpolated to 4×4×4 wavevectors. The long-ranged forces of the Born charges are left out in this cell, where the filled and empty levels at that k-point, which may be a defect's, lie within 0.5 eV, and the levels there are smeared by 0.05 eV. A mode's diffusivity sums its couplings to the others by the heat flux, and we gave that sum's delta function a Gaussian's standard deviation of 0.31 meV, which is four spacings of the lower half of the modes. The modes have Bose–Einstein statistics, and the structure is frozen at every temperature. Anharmonicity, the long free paths of sound waves, any electrons' heat and a film's interfaces are left out.", "known_error": "It usually reads low, and it failed its check on changes. For about 35 chalcogenide glasses and films at room temperature, it gave a median of about 0.75 of the measured value, and 0.6 to 1.15 for eight in ten. Most bulk selenides read about 0.7, as did Ge₂Sb₂Te₅, the best-measured film, while one laboratory's films and two Te-rich glasses mostly read high. It followed the changes among bulk Ge–Ga–Se glasses, but among like tellurides it did worse than assuming none. Other temperatures are unchecked, and many such glasses soften or crystallise below 600 K.", "at_300_k_w_per_m_k": 0.19, "along_x_y_and_z_at_300_k_w_per_m_k": [0.203, 0.191, 0.177], "by_temperature_w_per_m_k": {"100 K": 0.176, "150 K": 0.185, "200 K": 0.188, "250 K": 0.189, "300 K": 0.19, "400 K": 0.191, "500 K": 0.192, "600 K": 0.192}}, "notes_on_the_results": {"remarks": ["4 of the 6 melts showed Bragg peaks at first, and ended amorphous only when cooled again, faster."]}, "run_times": ["r²SCAN+rVV10 relaxation, perturbation theory and Allen–Feldman sums in our DFT code (100 atoms): 963 s on 16 vCPUs (AMD EPYC)."]}